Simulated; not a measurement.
{"formula": "CuScHfS4", "space_group": "Imma", "property": "point defect", "of": {"defect": "Sc vacancy"}, "method": {"name": "r²SCAN supercell at one k-point, searched from several starting structures in PBEsol, corrected for its size, and set against HSE06's band edges", "program": "VASP 6.6.1, with our DFT code for the band edges and the permittivity, and pydefect 0.10.1 for the correction"}, "notes": ["Charges from +1 to −3 were calculated, in a supercell of 56 atoms whose images lie 10.4 Å apart. There, at one mean-value k-point, away from Γ, VASP relaxed 25 defect structures with PBEsol, and then, with r²SCAN, the best at each charge that the defect held. A relaxation stops, often at its first step in the second functional, once it is predicted to gain under 4 meV more in the first or 8 meV in the second, and that gain is counted. One that runs out of steps may have up to 50 meV left. The size correction (after Kumagai and Oba) uses a static permittivity of 18 to 27 by axis, from our DFT code's perturbation theory with r²SCAN. That functional gives this crystal a direct gap of only 0.18 eV, so the permittivity is a rough one, from a coarse k-mesh that avoids the points of high symmetry.", "At a charge of −1 or above, the vacancy's holes can bond the anions around it in many ways. So further starting structures brought those anions together, or moved one towards the empty site. The most promising new structures, if any, were also relaxed in r²SCAN, and count where it finds them clearly lower. A still lower one isn't ruled out.", "The remaining notes are on the crystal's structure and ground state.", "r²SCAN puts Cu's and Ag's filled d levels too high, so such a compound's gap is typically 0.6 to 1.1 eV too narrow, and can close."], "caution": "Some of these results are doubtful; see the notes after them.", "values": {"host_band_gap_eV": 0.9, "stable_charges": [1, -3], "further_charges_may_be_stable": true, "transition_levels": [{"charges": "+1/-3", "above_valence_band_eV": 0.26, "below_conduction_band_eV": 0.65}], "formation_energy_with_fermi_level_at_valence_band_top_eV": {"+1": 2.63, "-1": 3.33, "-3": 3.65}, "formation_energy_with_fermi_level_in_mid_gap_eV": 2.3, "growth_for_these_energies": {"favours_the_defect": "most", "chemical_potentials_from_elements_at_0_K_eV": {"Sc": -5.47}, "in_equilibrium_with": ["solid HfS₂ from the Materials Project", "solid Cu₂ScS₄ from our own calculations"]}, "opposite_growth": {"chemical_potentials_from_elements_at_0_K_eV": {"Sc": -3.44}, "in_equilibrium_with": ["elemental Cu", "solid HfS₂ from the Materials Project", "solid Sc₂S₃ from the Materials Project"], "adds_to_formation_energy_eV": 2.02}}, "structure": {"cell": {"a": 7.343, "b": 7.343, "c": 10.401}, "sites": [["Cu", "4e", 0, 0.25, 0.6202], ["Sc", "4a", 0, 0, 0], ["Hf", "4c", 0.25, 0.25, 0.25], ["S", "8h", 0, 0.0076, 0.2493], ["S", "8i", 0.2442, 0.25, 0.0066]], "relaxed_in": "r²SCAN", "starting_structure": "a calculated one from the Alexandria database"}, "ground_state": {"method": "r²SCAN", "program": "our DFT code", "energy_above_hull_meV_per_atom": 0, "magnetic_order": "none"}, "notes_on_the_results": {"notes": ["Aligned by the mean electrostatic potential, HSE06's valence-band top lies 0.51 eV below r²SCAN's, and its conduction-band bottom 0.19 eV above r²SCAN's, whose gap is 0.20 eV with the supercell's settings. These values leave out spin–orbit coupling, which hardly changes the ground state's gap. Unless it is said below, a deep level stays put while those edges move, so its depth changes by that edge's shift.", "The level (+1/−3) takes more than one electron at once (negative U), and there the charge 0 lies 0.43 eV higher by a hydrogen-like estimate, −1 lies 0.19 eV higher and −2 lies 0.14 eV higher by a hydrogen-like estimate.", "At a charge of −3, its 6 nearest S (at first 2.57 to 2.59 Å away) move about 0.05 Å outwards. At a charge of +1, one S atom nearby moves 2.0 Å towards the site, and then has 2 S at 2.12 Å.", "At a charge of −1 it or the atoms near it can rearrange, but the best such structure that was found misses being stable by 0.19 eV where it comes nearest: its 6 nearest S (at first 2.57 to 2.59 Å away) move by up to 0.3 Å outwards and 0.7 Å inwards, and two S have formed a bond of 2.10 Å.", "With the Fermi level at the valence-band top, Cu on Sc's site and a distant vacancy of Cu together cost 0.7 eV less, so there this vacancy may turn into such a pair.", "The level (+1/−3) lies inside r²SCAN's own valence band, and would leave the gap if it moved with that edge to HSE06's. Only the nearest neighbours are listed, so longer bonds may be left out."], "on_the_method": {"known_error": "This sort of defect wasn't checked systematically, but donors' levels deeper than 0.1 eV were 0.4 eV from measured ones on average, and anion vacancies' 0.6 eV; formation energies were 0.5 eV off for Schottky and Frenkel pairs, nearly all in halides, and a like calculation of neutral oxygen vacancies was 0.8 eV off."}}, "run_times": {"this_property": ["Our DFT code, r²SCAN single point (14 atoms, 3×3×3 k-mesh): 8 s on 4 vCPUs (Intel Xeon).", "Our DFT code, HSE06 single point, 2 runs (14 atoms, 4×4×4 k-mesh): 56 to 70 s each on 16 vCPUs (Intel Xeon).", "Our DFT code, HSE06 single point with band energies (14 atoms, 4×4×4 k-mesh, bands at 4 k-points): 2.4 min on 16 vCPUs (Intel Xeon).", "Our DFT code, r²SCAN single point with band energies (14 atoms, 4×4×4 k-mesh, bands at 4 k-points): 14 s on 4 vCPUs (Intel Xeon).", "Our DFT code, r²SCAN DFPT permittivity and Born charges with their ground state (14 atoms, 3×3×3 k-mesh): 2.5 min on 16 vCPUs (Intel Xeon).", "Our DFT code, r²SCAN DFPT Γ-point phonons with their ground state (14 atoms, 3×3×3 k-mesh): 11 min on 16 vCPUs (Intel Xeon).", "pydefect, finite-size charge corrections, 27 runs: 1 to 2 s each on 4 vCPUs (AMD EPYC), summing to 37 s.", "Its runs, timed or not, include those on the perfect crystal, and any on an element, but not those behind its hull of competing phases."]}}